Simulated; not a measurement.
{"formula": "C6H8Ag2N4O6S", "space_group": "P-1", "property": "electric field gradients and quadrupole couplings", "method": {"name": "r²SCAN+rVV10", "program": "dft", "known_error": "In our tests on 74 crystals, 83 quadrupole couplings of various elements lay typically 10% from the measured ones, and within 25% four times in five, though small ones can be far off."}, "notes": ["The gradients are for atoms at rest. Vzz is the tensor's principal value of largest size. A coupling is the size of eQVzz/h, for the isotope's tabulated quadrupole moment Q (Stone, IAEA, INDC(NDS)-0833, 2021). A site's number counts its element's sites in the structure's order.", "Our tests had no ²H, and no ¹⁴N in a molecule. Where water or a CH₃, NH₃ or NH₄ group turns, a measured coupling is an average, and can be far smaller.", "The remaining notes are on the crystal's structure and ground state.", "r²SCAN+rVV10 puts Cu's and Ag's filled d levels too high, so such a compound's gap is typically 0.6 to 1.1 eV too narrow, and can close."], "caution": "Some of these results are doubtful; see the notes after them.", "values": {"sites": {"Ag1": {"Vzz_1e21_V_per_m2": -11.2, "asymmetry": 0.96}, "Ag2": {"Vzz_1e21_V_per_m2": 16.0, "asymmetry": 0.77}, "C1": {"Vzz_1e21_V_per_m2": 3.93, "asymmetry": 0.61}, "C2": {"Vzz_1e21_V_per_m2": 4.05, "asymmetry": 0.62}, "C3": {"Vzz_1e21_V_per_m2": 3.33, "asymmetry": 0.12}, "C4": {"Vzz_1e21_V_per_m2": 3.43, "asymmetry": 0.14}, "C5": {"Vzz_1e21_V_per_m2": 3.7, "asymmetry": 0.52}, "C6": {"Vzz_1e21_V_per_m2": 3.97, "asymmetry": 0.58}, "O1": {"Vzz_1e21_V_per_m2": 13.2, "asymmetry": 0.12, "isotope": "17O", "quadrupole_coupling_size_MHz": 8.15, "highest_NQR_line_MHz": 2.44}, "O2": {"Vzz_1e21_V_per_m2": -13.4, "asymmetry": 0.88, "isotope": "17O", "quadrupole_coupling_size_MHz": 8.27, "highest_NQR_line_MHz": 2.23}, "O3": {"Vzz_1e21_V_per_m2": 13.2, "asymmetry": 0.05, "isotope": "17O", "quadrupole_coupling_size_MHz": 8.19, "highest_NQR_line_MHz": 2.45}, "O4": {"Vzz_1e21_V_per_m2": 13.2, "asymmetry": 0.08, "isotope": "17O", "quadrupole_coupling_size_MHz": 8.2, "highest_NQR_line_MHz": 2.46}, "O5": {"Vzz_1e21_V_per_m2": 13.7, "asymmetry": 0.04, "isotope": "17O", "quadrupole_coupling_size_MHz": 8.49, "highest_NQR_line_MHz": 2.54}, "O6": {"Vzz_1e21_V_per_m2": -12.7, "asymmetry": 0.85, "isotope": "17O", "quadrupole_coupling_size_MHz": 7.84, "highest_NQR_line_MHz": 2.13}, "N1": {"Vzz_1e21_V_per_m2": -9.04, "asymmetry": 0.23, "Vzz_axis": "at 45° to its shortest bond (to C)", "isotope": "14N", "quadrupole_coupling_size_MHz": 4.47, "highest_NQR_line_MHz": 3.61}, "N2": {"Vzz_1e21_V_per_m2": -9.48, "asymmetry": 0.22, "Vzz_axis": "at 44° to its shortest bond (to C)", "isotope": "14N", "quadrupole_coupling_size_MHz": 4.69, "highest_NQR_line_MHz": 3.77}, "N3": {"Vzz_1e21_V_per_m2": -9.36, "asymmetry": 0.2, "Vzz_axis": "at 45° to its shortest bond (to C)", "isotope": "14N", "quadrupole_coupling_size_MHz": 4.63, "highest_NQR_line_MHz": 3.7}, "N4": {"Vzz_1e21_V_per_m2": -8.77, "asymmetry": 0.26, "Vzz_axis": "at 45° to its shortest bond (to C)", "isotope": "14N", "quadrupole_coupling_size_MHz": 4.34, "highest_NQR_line_MHz": 3.53}, "H1": {"Vzz_1e21_V_per_m2": 2.7, "asymmetry": 0.05, "isotope": "2H", "quadrupole_coupling_size_MHz": 0.187, "highest_NQR_line_MHz": 0.143}, "H2": {"Vzz_1e21_V_per_m2": 2.73, "asymmetry": 0.05, "isotope": "2H", "quadrupole_coupling_size_MHz": 0.189, "highest_NQR_line_MHz": 0.144}, "H3": {"Vzz_1e21_V_per_m2": 3.67, "asymmetry": 0.1, "isotope": "2H", "quadrupole_coupling_size_MHz": 0.254, "highest_NQR_line_MHz": 0.196}, "H4": {"Vzz_1e21_V_per_m2": 2.69, "asymmetry": 0.05, "isotope": "2H", "quadrupole_coupling_size_MHz": 0.186, "highest_NQR_line_MHz": 0.142}, "H5": {"Vzz_1e21_V_per_m2": 2.69, "asymmetry": 0.05, "isotope": "2H", "quadrupole_coupling_size_MHz": 0.186, "highest_NQR_line_MHz": 0.142}, "H6": {"Vzz_1e21_V_per_m2": 3.51, "asymmetry": 0.12, "isotope": "2H", "quadrupole_coupling_size_MHz": 0.243, "highest_NQR_line_MHz": 0.189}, "H7": {"Vzz_1e21_V_per_m2": 3.56, "asymmetry": 0.11, "isotope": "2H", "quadrupole_coupling_size_MHz": 0.246, "highest_NQR_line_MHz": 0.191}, "H8": {"Vzz_1e21_V_per_m2": 3.51, "asymmetry": 0.12, "isotope": "2H", "quadrupole_coupling_size_MHz": 0.243, "highest_NQR_line_MHz": 0.189}, "S": {"Vzz_1e21_V_per_m2": 0.6, "asymmetry": 0.83, "isotope": "33S", "quadrupole_coupling_size_MHz": 1.01, "highest_NQR_line_MHz": 0.563}}}, "structure": {"cell": {"a": 8.092, "b": 8.686, "c": 8.888, "alpha": 87.03, "beta": 74.15, "gamma": 66.77}, "sites": [["Ag", "2i", 0.0693, 0.205, 0.4467], ["Ag", "2i", 0.2628, 0.4594, 0.3817], ["C", "2i", 0.1247, 0.1968, 0.792], ["C", "2i", 0.1408, 0.1877, 0.0696], ["C", "2i", 0.1647, 0.2518, 0.9192], ["C", "2i", 0.2239, 0.3837, 0.8973], ["C", "2i", 0.2399, 0.4529, 0.7496], ["C", "2i", 0.2583, 0.4423, 0.026], ["O", "2i", 0.1174, 0.9404, 0.3293], ["O", "2i", 0.235, 0.8119, 0.9276], ["O", "2i", 0.2798, 0.7041, 0.4673], ["O", "2i", 0.3804, 0.699, 0.1833], ["O", "2i", 0.4315, 0.8855, 0.3454], ["O", "2i", 0.4783, 0.8416, 0.6512], ["N", "2i", 0.1375, 0.2697, 0.6588], ["N", "2i", 0.1682, 0.252, 0.1862], ["N", "2i", 0.1953, 0.3991, 0.6377], ["N", "2i", 0.2279, 0.3809, 0.1636], ["H", "2i", 0.0758, 0.0963, 0.8], ["H", "2i", 0.0954, 0.0853, 0.0952], ["H", "2i", 0.298, 0.7873, 0.0105], ["H", "2i", 0.2858, 0.5555, 0.7234], ["H", "2i", 0.306, 0.5436, 1.0168], ["H", "2i", 0.3248, 0.8207, 0.8319], ["H", "2i", 0.4473, 0.8532, 0.5511], ["H", "2i", 0.4764, 0.0704, 0.3426], ["S", "2i", 0.3021, 0.8086, 0.3293]], "relaxed_in": "r²SCAN+rVV10", "starting_structure": "a measured one from the Crystallography Open Database"}, "ground_state": {"method": "r²SCAN+rVV10", "program": "dft", "energy_above_hull_meV_per_atom": 294, "magnetic_order": "none"}, "notes_on_the_results": {"notes": ["By Löwdin's projections, N1's p orbital along the axis of Vzz holds 1.55 electrons, and the two across it 1.11 each on average; N2's p orbital along the axis of Vzz holds 1.55 electrons, and the two across it 1.10 each on average; N3's p orbital along the axis of Vzz holds 1.55 electrons, and the two across it 1.10 each on average. These counts move charge from anions to cations, so they compare only between sites with like neighbours, and to about 0.03 electron. In our tests such counts followed large changes of a gradient, but not always those of about 10%.", "Where the asymmetry is near 1, Vzz's sign and axis say little.", "The remaining notes are on the crystal's structure and ground state.", "Its volume ends 6% smaller than in the measured structure from which it began. The calculation leaves out thermal and zero-point expansion."]}, "run_times": {"this_property": ["r²SCAN+rVV10 single point with electric field gradients (54 atoms, 80 k-points): 29 s on 16 vCPUs (AMD EPYC).", "r²SCAN+rVV10 single point (54 atoms, 80 k-points): 32 s on 16 vCPUs (AMD EPYC).", "Together these used 16 vCPU-minutes."]}}